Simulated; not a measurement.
{"subject": "A step of wet etching: the Si–N bond of Si(NHSiH₃)₂(NH₂)–NH₂, attacked in water by H₃PO₄ with H₃O⁺, with 3 further water molecules", "context": "The cluster is a free molecule that stands for one site of silicon nitride, with no lattice to hold it. The etchant is met in hot phosphoric acid. Clusters and etchants are crossed systematically, so this needn't be a workable etch, and one step's rate isn't a film's etch rate.", "cluster_smiles": "N[Si:1](N[SiH3])(N[SiH3])[NH2:2]", "etchant_smiles": "[OH:3]P(O)(O)=O.[OH3+]", "numbered_atoms": "1 is the centre, 2 leaves it, and 3 or an atom like it attacks. Protons on N, O, S and halogens are free to move, so the names are of the starting forms.", "total_charge": 1, "method": {"search": "A learned potential (OrbMol-v2), with a correction for the solvent that we fitted to DFT, searched at random for the complexes, intermediates and saddles, with protons passing directly or by way of the other molecules. It kept only paths on which the named etchant breaks the named bond, though a water may bind the centre too, and which leave the cluster's other bonds whole. So an attack by another of the molecules, on another bond or on a capping group may be faster. Most of that search ran on a quicker network that we taught to copy the potential, which then refined the lowest. All structures are closed shells, so no path by way of radicals, or of the solid's own electrons and holes, was searched.", "structures_and_vibrations": "B3LYP-D4 in PySCF, in a C-PCM continuum of water with SMD's radii (but at least 2 Å for metals), then converged the lowest candidates, followed each saddle downhill to both its ends by relaxations in short steps, and gave the vibrations, by differences of its forces. Its basis is def2-SVP on H to F, and def2-TZVP on heavier atoms without the main groups' f functions, with diffuse functions on N, chalcogens and halogens. Every structure, vibration and energy here is from DFT or beyond. ", "energies": "Final energies are single points by PySCF, in the def2-TZVPD basis with density fitting, in SMD's continuum of water at 25 °C, with SMD18's radii for Br and I and at least 2 Å for each metal. Elements past Kr have def2's scalar-relativistic core potentials, and there is no other relativity, no spin–orbit coupling and no counterpoise correction. The second continuum is C-PCM, with 1.2 times the van der Waals radii (1.32 Å for H, and at least 2.4 Å for metals) and no surface tensions. The values in a vacuum are on the same structures. There most ions with two or more negative charges don't bind their last electrons, which only the basis holds in. CCSD(T) is a composite estimate of its basis limit in a vacuum, with ωB97M-V's solvation energy added: Hartree–Fock in quadruple zeta, MP2's correlation extrapolated from triple and quadruple zeta (both by PySCF), and Psi4's DLPNO-CCSD(T) less its local MP2 in triple zeta, with its normal cut-offs, but for a tight one on pairs and looser ones on triples. The bases are jun-cc-pV(n+d)Z for H, B to F and Al to Cl, cc-pwCVnZ for the d block, and aug-cc-pwCVnZ less its highest diffuse shell for the heavier p block, with core potentials from Cu on. The d block's outer cores and the heavier p block's d shells are correlated, and other cores are frozen. On 14 small reactions of ours, the local approximation was 0.014 eV (0.6% of their mean size) from canonical CCSD(T) on average, and at most 0.04 eV (3%), and bound every complex a little too weakly.", "charges_and_bond_orders": "Charges, Wiberg's bond orders (both in intrinsic atomic orbitals) and frontier levels are ωB97M-V's in SMD. Atoms are numbered by their lines in that point's own structure, and angles are in degrees.", "free_energies": "A free energy adds to each method's energy the zero-point and thermal terms of a rigid rotor and harmonic oscillator, with Grimme's free-rotor entropy for soft modes, at 1 mol/L. Each state is the lowest arrangement that was found for it, with no symmetry number or entropy of conformers, so values are for one bond. Changes of conformer and of hydrogen bonds, the moves of protons away from an intermediate's centre or within the reactants' and products' complexes, and a metal's uptake of water are all taken to be fast.", "barriers_and_rates": "The barrier is the largest rise in free energy along the path, from the separate reactants, their complex, or any intermediate that is reached before that rise's top. B3LYP-D4, with estimated thermal terms, judges which minima off the path are so reached. But where such a minimum seemed deep enough to raise the barrier, and its way in lay within about 30 kJ/mol of that top, ωB97M-V at 25 °C settles it for all methods. Every method's barrier is along the path that is lowest by ωB97M-V, which needn't be its own lowest. Rates are Eyring's, with no tunnelling or recrossing. The continuum is that of pure water at 25 °C at every temperature, which is a rough stand-in for a hot or concentrated bath, and its own entropy is counted in the energy. Bringing molecules together costs a gas's entropy here, so a barrier from the separate reactants probably grows too fast with temperature, by roughly 15 kJ/mol in 100 K, and these rates give no reliable activation energy."}, "known_errors": "These calculations missed their check against measurements, in every method. On 31 measured rates of molecules in water, ωB97M-V's barriers are 13 kJ/mol (17%) off on average, which is over a hundredfold in rate. It orders 49 of 53 clearly different pairs of molecules' rates rightly, but its differences are about as far off as the measured ones are large. Against 19 etch rates of Si, Ge and their compounds, each taken as one site's barrier, it's 27 kJ/mol (30%) off, and orders only 16 of 21 clear pairs rightly, so it doesn't predict selectivities. Its 22 activation energies are 30 kJ/mol (51%) too low on average. No molecule tested an oxidation, fluoride's attack on Si, or any bond of Si or Ge but Si–O, and nothing tested HfO₂, ZrO₂, a low-k film or any III–V compound but AlN. For Si–N bonds, ωB97M-V's barriers are 38 kJ/mol (40%) too low on average against six etch rates of silicon nitride, and they wrongly make it faster than silica in dilute HF. In our own tests, three new searches in place of the one, with an earlier and less thorough way of following them up, moved 102 barriers by 4 kJ/mol (6%) on average, 13 of them by over 10, and by at most 26. Converging and vibrating the structures again in a triple-zeta basis on every atom moved 21 smaller cases' barriers by 1.2 kJ/mol (1.4%) on average, and by at most 4. The forces leave out the grid's response. Adding it, on a finer grid, moved 34 structures' free energies by 0.3 kJ/mol on average (0.4% of a typical barrier), and by at most 3.", "separate_reactants": {"about": "The zero of every level is the cluster alone at 1 mol/L, and the etchant together with its waters at 1 mol/L, each in the continuum. That leaves out the coming together of H₃PO₄ and H₃O⁺ from a dilute bath, whose free energy is +10 kJ/mol by ωB97M-V at 1 mol/L, from three waters round each. The etchant's waters are arranged as in a further search, for forms with fewer hydrogen bonds, whose softer vibrations lower the free energy. ", "cluster": {"centre": "Si2", "centre's_charge": 1.74, "centre's_neighbours": [{"atoms": "Si2–N3", "group": "NH₂, which leaves", "length_ang": 1.723, "bond_order": 0.78, "charge": -1.05, "hydrogen_bonds_accepted": 0}, {"atoms": "Si2–N1", "group": "NH₂", "length_ang": 1.717, "bond_order": 0.82, "charge": -1.05, "hydrogen_bonds_accepted": 0, "angle_from_the_leaving_atom": 124}, {"atoms": "Si2–N4", "group": "NH(Si)", "length_ang": 1.727, "bond_order": 0.76, "charge": -1.2, "hydrogen_bonds_accepted": 0, "angle_from_the_leaving_atom": 103}, {"atoms": "Si2–N6", "group": "NH(Si)", "length_ang": 1.727, "bond_order": 0.76, "charge": -1.2, "hydrogen_bonds_accepted": 0, "angle_from_the_leaving_atom": 103}], "highest_filled_eV": -9.36, "lowest_empty_eV": 0.837}, "etchant_with_its_waters": {"molecules": "H₄PO₄⁺ + 4 H₂O", "highest_filled_eV": -12.009, "imaginary_modes_counted_as_real_per_cm": ["22i"]}}, "mechanism": "associative: the centre takes a new group, and the bond breaks afterwards", "lowest_path_found": [{"point": "the reactants' complex", "molecules": "Si₃H₁₄N₄²⁺ + H₂PO₄⁻ + 4 H₂O", "free_energy_at_25_C_kJ_per_mol": {"ωB97M-V": -10.0, "PBE0-D3(BJ)": -25.3, "r²SCAN-D4": -17.9, "LC-ωPBE-D3(BJ)": -16.5, "ωB97M-V in C-PCM": -2.3}, "energy_without_thermal_terms_by_ωB97M-V_kJ_per_mol": -110.1, "centre": "Si2", "centre's_charge": 1.81, "centre's_neighbours": [{"atoms": "Si2–N7", "group": "NH₃, which leaves", "length_ang": 1.804, "bond_order": 0.62, "charge": -0.81, "hydrogen_bonds_accepted": 0}, {"atoms": "Si2–N1", "group": "NH₃", "length_ang": 1.814, "bond_order": 0.61, "charge": -0.81, "hydrogen_bonds_accepted": 0, "angle_from_the_leaving_atom": 100}, {"atoms": "Si2–N3", "group": "NH(Si)", "length_ang": 1.679, "bond_order": 0.88, "charge": -1.19, "hydrogen_bonds_accepted": 0, "angle_from_the_leaving_atom": 111}, {"atoms": "Si2–N5", "group": "NH(Si)", "length_ang": 1.672, "bond_order": 0.9, "charge": -1.19, "hydrogen_bonds_accepted": 0, "angle_from_the_leaving_atom": 109}]}, {"point": "saddle 1", "what": "Between the two ends of its descents, Si2–O8 forms.", "unstable_mode_per_cm": "47i", "that_mode_mostly_changes": ["Si2–O8"], "free_energy_at_25_C_kJ_per_mol": {"ωB97M-V": -8.7, "PBE0-D3(BJ)": -11.8, "r²SCAN-D4": -3.6, "LC-ωPBE-D3(BJ)": -12.3, "ωB97M-V in C-PCM": -2.0}, "energy_without_thermal_terms_by_ωB97M-V_kJ_per_mol": -105.7, "centre": "Si2", "centre's_charge": 1.78, "centre's_neighbours": [{"atoms": "Si2–N7", "group": "NH₃, which leaves", "length_ang": 1.839, "bond_order": 0.58, "charge": -0.79, "hydrogen_bonds_accepted": 0}, {"atoms": "Si2–N1", "group": "NH₃", "length_ang": 1.81, "bond_order": 0.61, "charge": -0.8, "hydrogen_bonds_accepted": 0, "angle_from_the_leaving_atom": 97}, {"atoms": "Si2–N3", "group": "NH(Si)", "length_ang": 1.683, "bond_order": 0.9, "charge": -1.16, "hydrogen_bonds_accepted": 0, "angle_from_the_leaving_atom": 102}, {"atoms": "Si2–N5", "group": "NH(Si)", "length_ang": 1.678, "bond_order": 0.88, "charge": -1.19, "hydrogen_bonds_accepted": 0, "angle_from_the_leaving_atom": 108}, {"atoms": "Si2–O8", "group": "O(P)", "length_ang": 2.71, "bond_order": 0.08, "charge": -1.04, "hydrogen_bonds_accepted": 0, "angle_from_the_leaving_atom": 164}]}, {"point": "intermediate 1", "what": "an adduct", "molecules": "Si₃H₁₆PN₄O₄⁺ + 4 H₂O", "free_energy_at_25_C_kJ_per_mol": {"ωB97M-V": -79.6, "PBE0-D3(BJ)": -83.9, "r²SCAN-D4": -80.1, "LC-ωPBE-D3(BJ)": -87.8, "ωB97M-V in C-PCM": -69.0}, "energy_without_thermal_terms_by_ωB97M-V_kJ_per_mol": -187.5, "centre": "Si2", "centre's_charge": 1.74, "centre's_neighbours": [{"atoms": "Si2–N7", "group": "NH₃, which leaves", "length_ang": 2.008, "bond_order": 0.43, "charge": -0.77, "hydrogen_bonds_accepted": 0}, {"atoms": "Si2–N1", "group": "NH₃", "length_ang": 1.867, "bond_order": 0.54, "charge": -0.79, "hydrogen_bonds_accepted": 0, "angle_from_the_leaving_atom": 86}, {"atoms": "Si2–N3", "group": "NH(Si)", "length_ang": 1.715, "bond_order": 0.82, "charge": -1.17, "hydrogen_bonds_accepted": 0, "angle_from_the_leaving_atom": 90}, {"atoms": "Si2–N5", "group": "NH(Si)", "length_ang": 1.717, "bond_order": 0.81, "charge": -1.17, "hydrogen_bonds_accepted": 0, "angle_from_the_leaving_atom": 89}, {"atoms": "Si2–O8", "group": "O(P)", "length_ang": 1.781, "bond_order": 0.5, "charge": -0.97, "hydrogen_bonds_accepted": 0, "angle_from_the_leaving_atom": 176}]}, {"point": "saddle 2", "what": "Between the two ends of its descents, Si2–N7 breaks.", "unstable_mode_per_cm": "69i", "that_mode_mostly_changes": ["Si2–N7"], "free_energy_at_25_C_kJ_per_mol": {"ωB97M-V": -54.9, "PBE0-D3(BJ)": -56.4, "r²SCAN-D4": -53.7, "LC-ωPBE-D3(BJ)": -56.8, "ωB97M-V in C-PCM": -48.4}, "energy_without_thermal_terms_by_ωB97M-V_kJ_per_mol": -149.4, "centre": "Si2", "centre's_charge": 1.8, "centre's_neighbours": [{"atoms": "Si2–N7", "group": "NH₃, which leaves", "length_ang": 2.901, "bond_order": 0.09, "charge": -0.86, "hydrogen_bonds_accepted": 0}, {"atoms": "Si2–N1", "group": "NH₃", "length_ang": 1.826, "bond_order": 0.56, "charge": -0.79, "hydrogen_bonds_accepted": 0, "angle_from_the_leaving_atom": 75}, {"atoms": "Si2–N3", "group": "NH(Si)", "length_ang": 1.685, "bond_order": 0.86, "charge": -1.17, "hydrogen_bonds_accepted": 0, "angle_from_the_leaving_atom": 76}, {"atoms": "Si2–N5", "group": "NH(Si)", "length_ang": 1.688, "bond_order": 0.84, "charge": -1.19, "hydrogen_bonds_accepted": 0, "angle_from_the_leaving_atom": 82}, {"atoms": "Si2–O8", "group": "O(P)", "length_ang": 1.672, "bond_order": 0.65, "charge": -0.96, "hydrogen_bonds_accepted": 0, "angle_from_the_leaving_atom": 170}]}, {"point": "the products' complex", "molecules": "Si₃H₁₂PN₃O₄ + NH₄⁺ + 4 H₂O", "free_energy_at_25_C_kJ_per_mol": {"ωB97M-V": -105.9, "PBE0-D3(BJ)": -114.2, "r²SCAN-D4": -111.0, "LC-ωPBE-D3(BJ)": -110.1, "ωB97M-V in C-PCM": -100.8}, "energy_without_thermal_terms_by_ωB97M-V_kJ_per_mol": -211.6, "centre": "Si2", "centre's_charge": 1.82, "centre's_neighbours": [{"atoms": "Si2–N7", "group": "NH₄, which leaves", "length_ang": 4.039, "bond_order": 0, "charge": -0.61, "hydrogen_bonds_accepted": 0}, {"atoms": "Si2–N1", "group": "NH₃", "length_ang": 1.834, "bond_order": 0.55, "charge": -0.8, "hydrogen_bonds_accepted": 0}, {"atoms": "Si2–N3", "group": "NH(Si)", "length_ang": 1.685, "bond_order": 0.85, "charge": -1.19, "hydrogen_bonds_accepted": 0}, {"atoms": "Si2–N5", "group": "NH(Si)", "length_ang": 1.684, "bond_order": 0.86, "charge": -1.19, "hydrogen_bonds_accepted": 0}, {"atoms": "Si2–O12", "group": "O(P)", "length_ang": 1.626, "bond_order": 0.73, "charge": -0.97, "hydrogen_bonds_accepted": 0}]}], "barrier": {"at_25_C_kJ_per_mol": {"ωB97M-V": 24.7, "PBE0-D3(BJ)": 27.4, "r²SCAN-D4": 26.4, "LC-ωPBE-D3(BJ)": 31.1, "ωB97M-V in C-PCM": 20.6}, "range_over_the_methods_kJ_per_mol": 10.5, "that_range_as_percent_of_ωB97M-V's_barrier": 43, "by_ωB97M-V_it_runs": "from intermediate 1 to saddle 2", "its_parts_by_ωB97M-V_kJ_per_mol": {"energy_in_a_vacuum": -41.2, "the_continuum": 79.3, "zero_point_energy": -10.8, "thermal_enthalpy": 1.9, "minus_T_times_entropy": -4.5}, "the_same_rise_by_the_structures'_B3LYP-D4_kJ_per_mol": 17.6}, "rates": [{"celsius": 25, "barrier_by_ωB97M-V_kJ_per_mol": 24.7, "log10_of_the_rate_per_second_with_1_mol_per_L_of_etchant_with_its_parts_together": {"ωB97M-V": 8.5, "PBE0-D3(BJ)": 8.0, "r²SCAN-D4": 8.2, "LC-ωPBE-D3(BJ)": 7.4, "ωB97M-V in C-PCM": 9.2}}, {"celsius": 80, "barrier_by_ωB97M-V_kJ_per_mol": 23.8, "log10_of_the_rate_per_second_with_1_mol_per_L_of_etchant_with_its_parts_together": {"ωB97M-V": 9.3, "PBE0-D3(BJ)": 8.9, "r²SCAN-D4": 9.1, "LC-ωPBE-D3(BJ)": 8.4, "ωB97M-V in C-PCM": 10.0}}, {"celsius": 160, "barrier_by_ωB97M-V_kJ_per_mol": 22.4, "log10_of_the_rate_per_second_with_1_mol_per_L_of_etchant_with_its_parts_together": {"ωB97M-V": 10.3, "PBE0-D3(BJ)": 9.9, "r²SCAN-D4": 9.7, "LC-ωPBE-D3(BJ)": 9.5, "ωB97M-V in C-PCM": 9.3}}], "ways_into_side_wells": [{"from": "the reactants' complex", "to": "an adduct", "point": "saddle 3", "what": "Between the two ends of its descents, Si2–O8 forms.", "unstable_mode_per_cm": "40i", "that_mode_mostly_changes": ["Si2–O8"], "free_energy_at_25_C_kJ_per_mol": {"ωB97M-V": 2.9, "PBE0-D3(BJ)": -1.7, "r²SCAN-D4": 2.0, "LC-ωPBE-D3(BJ)": -3.1, "ωB97M-V in C-PCM": 22.5}, "energy_without_thermal_terms_by_ωB97M-V_kJ_per_mol": -101.3, "centre": "Si2", "centre's_charge": 1.76, "centre's_neighbours": [{"atoms": "Si2–N7", "group": "NH₃, which leaves", "length_ang": 1.862, "bond_order": 0.57, "charge": -0.77, "hydrogen_bonds_accepted": 0}, {"atoms": "Si2–N1", "group": "NH₃", "length_ang": 1.818, "bond_order": 0.6, "charge": -0.81, "hydrogen_bonds_accepted": 0, "angle_from_the_leaving_atom": 96}, {"atoms": "Si2–N3", "group": "NH(Si)", "length_ang": 1.688, "bond_order": 0.88, "charge": -1.17, "hydrogen_bonds_accepted": 0, "angle_from_the_leaving_atom": 101}, {"atoms": "Si2–N5", "group": "NH(Si)", "length_ang": 1.689, "bond_order": 0.87, "charge": -1.17, "hydrogen_bonds_accepted": 0, "angle_from_the_leaving_atom": 101}, {"atoms": "Si2–O8", "group": "OH(P)", "length_ang": 2.471, "bond_order": 0.14, "charge": -0.85, "hydrogen_bonds_accepted": 0, "angle_from_the_leaving_atom": 177}]}], "net_reaction": {"about": "That bond's reaction with the neutral reagent, between separate molecules in the continuum with no explicit water, each at 1 mol/L but for water, which is pure. The form of N[Si](N[SiH3])(N[SiH3])OP(=O)(O)O that is used has NH₃(Si) and O(P) in place of the named form's NH₂(Si) and OH(P), since none was found that is clearly lower by ωB97M-V. Against eight measured equilibria, ωB97M-V's net reactions are 28 kJ/mol (109%) too favourable for the four in which HF replaces a borate's OH, and 6 (47%) off on average for the rest.", "smiles": "N[Si](N)(N[SiH3])N[SiH3] + O=P(O)(O)O >> N + N[Si](N[SiH3])(N[SiH3])OP(=O)(O)O", "free_energy_at_25_C_kJ_per_mol": {"ωB97M-V": -69.9, "PBE0-D3(BJ)": -73.0, "r²SCAN-D4": -75.0, "LC-ωPBE-D3(BJ)": -75.9, "CCSD(T)": -70.6, "ωB97M-V in C-PCM": -63.2}, "energy_without_thermal_terms_by_ωB97M-V_kJ_per_mol": -87.6}, "other_saddles_or_held_points": {"about": "These are the structures' own B3LYP-D4 energies, with no thermal terms, above the reactants' complex. None is on the paths above.", "list": [{"between": ["intermediate 1", "an adduct"], "is_a_saddle": true, "energy_kJ_per_mol": 5.3, "changing_bonds_ang": ["O–H 1.27", "O–H 1.16"]}, {"between": ["intermediate 1", "an adduct"], "is_a_saddle": true, "energy_kJ_per_mol": 14.7, "changing_bonds_ang": ["Si–O 1.91", "O–H 1.17", "O–H 1.62", "O–H 1.27"]}, {"between": ["the reactants' complex", "an adduct"], "is_a_saddle": true, "energy_kJ_per_mol": 34.1, "changing_bonds_ang": ["Si–O 2.41"]}]}, "starts_in_the_search": 9029, "series": ["Si–NH₂, with NH₂ or NHSiH₃ on the centre, in which what changes is the number of NHSiH₃ groups on the centre", "Si(NHSiH₃)₂(NH₂)–NH₂ with each etchant"], "structures_ang": {"the separate cluster": ["N -2.078 -1.458 -0.126", "Si -0.740 -0.382 -0.084", "N -0.831 1.268 -0.572", "N 0.408 -1.050 -1.188", "Si 1.712 -0.251 -1.990", "N -0.308 -0.267 1.584", "Si 0.581 0.983 2.375", "H -2.837 -1.350 0.543", "H -2.434 -1.792 -1.020", "H -0.946 1.498 -1.558", "H -1.343 1.936 0.000", "H 0.391 -2.064 -1.290", "H 2.580 0.507 -1.050", "H 2.537 -1.284 -2.667", "H 1.243 0.717 -3.017", "H -0.499 -1.092 2.153", "H 1.868 1.288 1.695", "H -0.177 2.261 2.452", "H 0.874 0.532 3.760"], "the reactants' complex": ["N -0.400 0.986 2.617", "Si 0.773 0.050 1.597", "N 2.070 -0.483 2.521", "Si 2.619 -2.136 2.712", "N -0.065 -1.127 0.755", "Si -1.369 -2.179 1.240", "N 1.301 1.336 0.447", "O -3.421 3.018 -0.902", "P -2.437 1.831 -0.425", "O -2.862 0.626 -1.204", "O -0.974 2.317 -0.850", "O -2.437 1.760 1.078", "O 2.218 0.308 -1.948", "O 0.050 1.667 -3.141", "O -1.531 -0.582 -3.155", "O 0.571 -1.826 -1.984", "H -0.793 0.423 3.384", "H 0.023 1.810 3.066", "H 2.622 0.218 3.022", "H 3.182 -2.669 1.448", "H 3.663 -2.118 3.760", "H 1.491 -3.005 3.123", "H 0.276 -1.338 -0.202", "H -0.919 -3.591 1.283", "H -2.503 -2.071 0.296", "H -1.786 -1.749 2.595", "H 1.932 2.033 0.865", "H 0.480 1.847 0.044", "H -3.289 3.853 -0.422", "H -1.231 1.332 2.023", "H -0.650 2.095 -1.792", "H 1.798 0.933 -0.395", "H 1.766 -0.570 -2.025", "H 3.138 0.175 -2.220", "H -0.486 0.869 -3.361", "H 0.908 1.298 -2.837", "H -2.144 -0.940 -3.814", "H -2.089 -0.167 -2.439", "H 0.729 -2.734 -2.280", "H -0.222 -1.499 -2.480"], "saddle 1": ["N -0.077 1.485 -0.539", "Si -0.099 0.314 0.840", "N -1.551 0.196 1.683", "Si -3.108 -0.537 1.370", "N 0.765 -1.071 0.454", "Si 0.782 -2.626 1.236", "N 0.930 1.319 1.986", "O -1.840 -0.474 -1.081", "P -1.639 -1.574 -2.081", "O -1.489 -2.985 -1.318", "O -2.974 -1.728 -2.973", "O -0.507 -1.501 -3.055", "O 3.431 1.687 0.798", "O 2.469 1.407 -1.750", "O 2.014 -1.174 -2.245", "O -0.510 3.731 1.218", "H 0.848 1.543 -1.035", "H -0.787 1.166 -1.217", "H -1.533 0.657 2.596", "H -3.017 -1.949 0.941", "H -3.763 -0.527 2.707", "H -3.976 0.238 0.457", "H 1.332 -1.045 -0.406", "H 1.310 -3.610 0.266", "H -0.581 -3.002 1.677", "H 1.658 -2.625 2.437", "H 0.532 2.267 2.111", "H 1.907 1.444 1.608", "H 1.023 0.892 2.916", "H -2.061 -3.073 -0.536", "H -3.796 -1.640 -2.461", "H 4.074 0.988 0.991", "H -0.320 2.437 -0.205", "H 3.206 1.579 -0.158", "H 2.405 0.465 -2.063", "H 2.720 1.941 -2.518", "H 1.098 -1.336 -2.600", "H 2.596 -1.817 -2.675", "H -0.066 4.586 1.105", "H -1.407 3.951 1.518"], "intermediate 1": ["N 1.126 1.170 1.797", "Si 1.279 0.984 -0.054", "N 2.745 0.279 -0.598", "Si 3.071 -1.351 -1.099", "N 0.025 1.666 -1.009", "Si -1.312 0.850 -1.760", "N 2.170 2.782 -0.004", "O 0.420 -0.575 0.005", "P -0.059 -1.698 0.971", "O 0.544 -1.570 2.326", "O 0.275 -3.068 0.303", "O -1.636 -1.656 0.985", "O -2.754 0.250 2.286", "O -0.597 -3.368 -2.095", "O -3.068 -2.608 -1.250", "O -1.363 2.585 1.950", "H 1.919 1.634 2.251", "H -1.465 2.979 1.068", "H 3.534 0.904 -0.754", "H 2.108 -1.841 -2.114", "H 3.080 -2.306 0.034", "H 4.429 -1.333 -1.702", "H 0.122 2.634 -1.307", "H -0.902 -0.327 -2.562", "H -2.350 0.424 -0.796", "H -1.925 1.846 -2.679", "H 1.566 3.519 0.376", "H 3.032 2.801 0.554", "H -2.070 -0.874 1.487", "H 0.276 1.730 2.020", "H 2.437 3.089 -0.946", "H -3.665 0.384 1.981", "H -2.300 1.118 2.147", "H 1.008 0.247 2.260", "H -0.240 -2.655 -2.649", "H -0.035 -3.193 -0.668", "H -2.681 -2.266 -0.415", "H -3.619 -3.360 -0.984", "H -1.545 -3.120 -1.932", "H -1.578 3.294 2.577"], "saddle 2": ["N 0.432 1.696 -0.230", "Si -0.318 0.197 0.495", "N 0.227 -0.126 2.057", "Si 1.340 -1.385 2.515", "N -1.937 0.056 0.042", "Si -3.421 0.241 0.920", "N -1.371 2.393 2.072", "O 0.551 -0.932 -0.380", "P 0.425 -1.733 -1.735", "O 1.851 -1.753 -2.359", "O -0.637 -1.133 -2.591", "O 0.205 -3.229 -1.352", "O -1.632 -3.693 0.396", "O 3.263 1.258 -0.156", "O 2.719 0.595 -2.803", "O 0.100 1.480 -3.070", "H 1.468 1.677 -0.126", "H 0.086 2.561 0.195", "H -0.113 0.467 2.811", "H 0.820 -2.732 2.171", "H 1.507 -1.285 3.984", "H 2.661 -1.218 1.859", "H -2.046 -0.258 -0.928", "H -3.987 1.611 0.835", "H -3.206 -0.094 2.346", "H -4.405 -0.700 0.329", "H -1.913 2.128 2.899", "H -0.572 2.925 2.429", "H -0.542 -3.408 -0.680", "H 2.237 -0.811 -2.575", "H -1.951 3.064 1.562", "H -2.386 -3.091 0.284", "H -1.271 -3.480 1.273", "H 0.244 1.757 -1.256", "H 3.931 1.919 0.085", "H 3.474 0.474 0.376", "H 2.984 0.897 -1.904", "H 1.874 1.064 -2.993", "H -0.384 2.020 -3.713", "H -0.307 0.583 -3.082"], "the products' complex": ["N -0.698 -1.503 0.732", "Si 0.438 -0.064 0.677", "N 2.015 -0.605 0.922", "Si 2.881 -1.000 2.377", "N -0.134 1.010 1.841", "Si 0.680 2.178 2.836", "N -1.421 3.196 -0.818", "O 1.424 0.101 -3.021", "P -0.027 0.301 -2.414", "O -0.576 1.596 -2.922", "O -0.871 -0.936 -2.599", "O 0.245 0.482 -0.842", "O -2.985 -0.849 -0.885", "O 2.671 -1.879 -1.802", "O 0.263 -3.096 -1.440", "O -2.923 1.373 0.731", "H -1.654 -1.290 0.378", "H -0.795 -1.890 1.678", "H 2.480 -0.903 0.055", "H 3.289 -2.427 2.363", "H 4.102 -0.171 2.526", "H 1.975 -0.752 3.522", "H -0.608 3.514 -0.281", "H 0.249 3.553 2.477", "H 2.137 2.041 2.613", "H 0.380 1.962 4.273", "H -3.803 1.640 1.038", "H -1.958 4.013 -1.123", "H 1.944 -0.664 -2.620", "H -2.337 -0.914 -1.632", "H -1.095 2.645 -1.653", "H -3.722 -1.439 -1.100", "H -0.215 -2.435 -2.006", "H -2.017 2.582 -0.215", "H 3.356 -2.361 -2.291", "H 1.916 -2.507 -1.689", "H -0.031 -3.974 -1.727", "H -0.349 -2.268 0.115", "H -3.070 0.596 0.141", "H -1.154 1.143 1.784"], "saddle 3": ["N -0.911 0.686 1.988", "Si 0.460 -0.275 1.280", "N 1.433 0.625 0.235", "Si 2.920 1.530 0.361", "N 0.067 -1.914 1.173", "Si -1.392 -2.753 0.703", "N 1.500 -0.269 2.825", "O -1.013 -0.254 -0.704", "P -2.050 0.892 -1.206", "O -2.672 1.426 0.052", "O -1.108 2.037 -1.791", "O -2.939 0.321 -2.268", "O 0.154 -1.460 -2.703", "O 0.802 1.129 -3.374", "O 0.891 2.510 3.302", "O -2.224 -1.719 -3.889", "H -1.424 0.160 2.708", "H -0.525 1.532 2.454", "H 1.022 0.724 -0.696", "H 3.685 1.026 1.524", "H 3.687 1.335 -0.890", "H 2.665 2.981 0.545", "H 0.778 -2.537 1.566", "H -1.387 -4.022 1.472", "H -1.450 -3.089 -0.737", "H -2.583 -1.957 1.076", "H 1.054 -0.810 3.577", "H 1.626 0.693 3.194", "H -0.553 -0.762 -1.450", "H -1.634 1.015 1.281", "H -0.395 1.726 -2.431", "H 2.435 -0.679 2.699", "H -0.652 -1.729 -3.224", "H 0.666 -2.264 -2.529", "H 0.741 0.161 -3.201", "H 1.682 1.391 -3.062", "H 0.702 2.780 4.215", "H 1.232 3.308 2.869", "H -2.737 -2.502 -3.641", "H -2.554 -0.991 -3.299"]}, "run_times": ["search by a learned potential (OrbMol-v2) plus a model of solvation (40 atoms): 1,346 s on 32 vCPUs (Intel Xeon).", "convergence of saddles, with the descents to their ends, by B3LYP-D4 in C-PCM water, in PySCF, 6 runs (40 atoms): 981 to 2,653 s each on 16 vCPUs (AMD EPYC, Intel Xeon).", "relaxation of the lowest candidates by B3LYP-D4 in C-PCM water, in PySCF, 3 runs (40 atoms): 1,199 to 1,330 s each on 16 vCPUs (AMD EPYC, Intel Xeon).", "vibrations by B3LYP-D4 in C-PCM water, in PySCF, 12 runs (40 atoms): 1,044 to 1,910 s each on 32 vCPUs (AMD EPYC, Intel Xeon).", "def2-TZVPD single points in PySCF, in four functionals in SMD water, and in ωB97M-V also in C-PCM and a vacuum, 8 runs (40 atoms): 1,412 to 2,256 s each on 8 vCPUs (AMD EPYC, Intel Xeon).", "search by a learned potential (OrbMol-v2) plus a model of solvation, 6 runs (19 to 23 atoms): 166 to 1,065 s each on 16 vCPUs (AMD EPYC, Intel Xeon).", "relaxation of the lowest candidates by B3LYP-D4 in C-PCM water, in PySCF, 6 runs (19 to 23 atoms): 169 to 480 s each on 8 vCPUs (AMD EPYC).", "vibrations by B3LYP-D4 in C-PCM water, in PySCF, 6 runs (19 to 23 atoms): 234 to 1,302 s each on 16 vCPUs (AMD EPYC, Intel Xeon).", "def2-TZVPD single points in PySCF, in four functionals in SMD water, and in ωB97M-V also in C-PCM and a vacuum, 8 runs (4 to 23 atoms): 14 to 912 s each on 4 vCPUs (AMD EPYC, Intel Xeon).", "search by a learned potential (OrbMol-v2) plus a model of solvation, 2 runs (4 to 8 atoms): 14 to 161 s each on 4 vCPUs (AMD EPYC).", "relaxation of the lowest candidates by B3LYP-D4 in C-PCM water, in PySCF, 2 runs (4 to 8 atoms): 19 to 66 s each on 4 vCPUs (AMD EPYC, Intel Xeon).", "vibrations by B3LYP-D4 in C-PCM water, in PySCF, 2 runs (4 to 8 atoms): 12 to 79 s each on 4 vCPUs (AMD EPYC)."]}